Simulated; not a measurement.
{"material": "ZnO, stress-free", "series": ["Wurtzites, in a cell of 48 formula units, stress-free: the host changes"], "method": "Plane-wave PAW DFT in our DFT code, with static nuclei, in a neutral periodic cell of 48 formula units, Zn48O48. Structures were searched with the learned potential PET-MAD, which also proposed the steps, and relaxed on r²SCAN+rVV10's forces at the k-point (¼, ¼, ¼). Values in r²SCAN, PBEsol and LDA are each relaxed again in that functional, on its own lattice, and HSE06's are single points on the r²SCAN+rVV10 structures. Energies, gaps and charges are taken on four k-points that include Γ, after a search for lower electronic states, which also tries spin in the main method, and in the others if the gap is narrow. A gap is between the last filled and the first empty level there, a defect's included. The smooth cutoff is centred at 570 eV, or 510 eV in HSE06. The cell's size and c/a are free, and it keeps its hexagonal shape. The RPA (with screening to 400 eV) is a single point on r²SCAN's orbitals, with the r²SCAN+rVV10 structures folded back to their small cells (8×8×5 k-points for 4 atoms). Coordinations are Hoppe's effective ones, with their weighted bond lengths. Uniform reversal is a climbing elastic band on which the columns of atoms along c are held in step. The atoms are otherwise free. A barrier is its top over the starting state. That top wasn't tested for a second unstable direction, so a lower way may lie beside it. The polarisation is half the charge that a reversal moves along c, by Berry phases. Those phases, and the images' and the reversed state's energies, are at (¼, ¼, ¼). The steepest slope is the field along c at which the band's own path would run downhill throughout. Nothing is relaxed in a field, so it only estimates the intrinsic coercive field. Real films switch by nuclei and moving walls, at lower fields. The free path holds no atoms, and its barrier depends on the cell's size. It was searched with PET-MAD, on which its way between the saddles rests. The other methods have only the saddle that is highest in the main one.", "known_errors": ["The checks against measurements give mean differences, for r²SCAN+rVV10 unless another method is named. Our marks were set beforehand. A value's is in brackets, and changes between compositions or stresses have to be within 50% of their size, with 80% going the right way.", "The polarisation, against the remanent one of AlScN, AlBN, AlYN, AlGdN, GaScN and ZnMgO films: 7% off on 15 values (mark 10%); the changes are 37% off; 6 of 6 go the right way. This met our marks.", "The steepest slope of a uniform reversal's energy against its polarisation, in stress-free cells, against alloy films' coercive fields: 4.0 times as large on 9 values (mark 50%). This missed our marks. In clamped AlScN it's 6 times. Films switch by nuclei and moving walls.", "That slope's relative changes, against those of coercive fields: the changes are 39% off; 12 of 14 go the right way. This met our marks.", "Barriers have no measured values. Other dopants weren't checked, nor the effects of vacancies.", "VASP's r²SCAN+rVV10 differs by 1% on 6 barriers (of 228 meV per formula unit on average).", "In undoped crystals, on 24 barriers (of 409 meV per formula unit on average), the differences from the RPA are 3% for r²SCAN+rVV10, 4% for r²SCAN, 8% for PBEsol, 4% for LDA and 2% for HSE06.", "The free path is searched twice, the second time harder, and the lower sound one is kept. ", "Our DFT code warns that the Berry phases' mesh is coarse, but 2×2×4 k-points changed 7 polarisations by 0.2% at most.", "Another quasi-random arrangement of the dopants changed 12 uniform barriers by 4% on average, and 19 meV per formula unit at most."], "starting_state": {"r²SCAN+rVV10": {"a_A": 3.225, "c_A": 5.197, "c_over_a": 1.611, "mean_u": 0.3795, "least_and_most_buckling_of_a_column_A": [0.63, 0.63], "volume_per_cation_site_A3": 23.41, "by_element": {"Zn": {"coordination": 4.0, "bond_A": 1.967, "bader_charge_e": 1.29}, "O": {"coordination": 4.0, "bond_A": 1.967, "bader_charge_e": -1.29}}}, "gap_eV": {"r²SCAN+rVV10": 1.21, "HSE06": 2.57}}, "uniform_reversal": {"by the layered hexagonal structure": {"motion": "Each buckled layer flattens, and buckles the other way.", "barrier_meV_per_formula_unit": {"r²SCAN+rVV10": 107.6, "r²SCAN": 118.8, "PBEsol": 121.7, "LDA": 124.4, "HSE06": 131.2, "RPA@r²SCAN": 106.7}, "polarisation_uC_per_cm2": {"r²SCAN+rVV10": 85.4, "r²SCAN": 84.9, "PBEsol": 85.6, "LDA": 88.3}, "steepest_slope_as_a_field_there_and_back_MV_per_cm": {"r²SCAN+rVV10": [18.2, 18.2], "r²SCAN": [19.4, 19.4], "PBEsol": [19.4, 20.2], "LDA": [20.6, 20.6]}, "reversed_state's_energy_meV_per_formula_unit": {"r²SCAN+rVV10": 0.0, "r²SCAN": 0.0, "PBEsol": 0.0, "LDA": 0.0}, "r²SCAN+rVV10": {"anions'_mean_travel_against_the_cations_A": 1.251, "effective_charge_of_an_anion_over_that_travel_e": -2.0, "images": {"charge_switched_uC_per_cm2": [0.0, 6.7, 14.7, 24.5, 37.5, 55.3, 83.0, 113.0, 133.2, 146.3, 156.1, 164.1, 170.8], "energy_meV_per_formula_unit": [0.0, 7.5, 26.7, 52.5, 79.8, 101.0, 108.1, 102.5, 80.4, 52.9, 27.0, 7.6, 0.0], "largest_force_left_eV_per_A": 0.05}}, "top": {"r²SCAN+rVV10": {"a_A": 3.412, "c_A": 4.447, "c_over_a": 1.303, "mean_u": 0.497, "least_and_most_buckling_of_a_column_A": [0.01, 0.01], "volume_per_cation_site_A3": 22.41, "by_element": {"Zn": {"coordination": 4.4, "bond_A": 2.023, "bader_charge_e": 1.31}, "O": {"coordination": 4.4, "bond_A": 2.023, "bader_charge_e": -1.31}}}, "gap_eV": {"r²SCAN+rVV10": 1.45, "HSE06": 2.76}}}}, "lowest_free_path_found": {"search": "PET-MAD relaxed 10 paths, towards 1 reversed state. The one that was kept, by its r²SCAN+rVV10 top, began as the route by the layered hexagonal structure, taken by single columns. It has 17 high summits in PET-MAD, of which r²SCAN+rVV10 refined 1.", "barrier_meV_per_formula_unit": {"r²SCAN+rVV10": 66.9, "r²SCAN": 61.9, "PBEsol": 59.8, "LDA": 67.2, "HSE06": 55.7}, "r²SCAN+rVV10": {"barrier_eV_per_cell": 3.21, "barrier_over_the_lowest_uniform_one": 0.62, "columns_at_the_top": {"under a fifth of the way": 17, "on their way": 1, "over four fifths of the way": 6}}, "top": {"r²SCAN+rVV10": {"a_A": 3.255, "c_A": 5.205, "c_over_a": 1.599, "mean_u": 0.4424, "least_and_most_buckling_of_a_column_A": [-0.57, 0.63], "volume_per_cation_site_A3": 23.88, "by_element": {"Zn": {"coordination": 3.9, "bond_A": 1.963, "bader_charge_e": 1.29}, "O": {"coordination": 3.9, "bond_A": 1.963, "bader_charge_e": -1.29}}}, "gap_eV": {"r²SCAN+rVV10": 1.23, "HSE06": 2.59}}}, "r²SCAN+rVV10_structure_at_the_top_by_the_layered_hexagonal_structure": {"cell_A": [[10.236, 0.0, 0.0], [0.0, 11.819, 0.0], [0.0, 0.0, 8.893]], "fractional_positions": {"Zn": "0.0000 0.0000 0.9706; 0.1667 0.2500 0.9706; 0.0000 0.1667 0.2206; 0.1667 0.4167 0.2206; 0.0000 0.0000 0.4706; 0.1667 0.2500 0.4706; 0.0000 0.1667 0.7206; 0.1667 0.4167 0.7206; 0.0000 0.5000 0.9706; 0.1667 0.7500 0.9706; 0.0000 0.6667 0.2206; 0.1667 0.9167 0.2206; 0.0000 0.5000 0.4706; 0.1667 0.7500 0.4706; 0.0000 0.6667 0.7206; 0.1667 0.9167 0.7206; 0.3333 0.0000 0.9706; 0.5000 0.2500 0.9706; 0.3333 0.1667 0.2206; 0.5000 0.4167 0.2206; 0.3333 0.0000 0.4706; 0.5000 0.2500 0.4706; 0.3333 0.1667 0.7206; 0.5000 0.4167 0.7206; 0.3333 0.5000 0.9706; 0.5000 0.7500 0.9706; 0.3333 0.6667 0.2206; 0.5000 0.9167 0.2206; 0.3333 0.5000 0.4706; 0.5000 0.7500 0.4706; 0.3333 0.6667 0.7206; 0.5000 0.9167 0.7206; 0.6667 0.0000 0.9706; 0.8333 0.2500 0.9706; 0.6667 0.1667 0.2206; 0.8333 0.4167 0.2206; 0.6667 0.0000 0.4706; 0.8333 0.2500 0.4706; 0.6667 0.1667 0.7206; 0.8333 0.4167 0.7206; 0.6667 0.5000 0.9706; 0.8333 0.7500 0.9706; 0.6667 0.6667 0.2206; 0.8333 0.9167 0.2206; 0.6667 0.5000 0.4706; 0.8333 0.7500 0.4706; 0.6667 0.6667 0.7206; 0.8333 0.9167 0.7206", "O": "0.0000 0.0000 0.2192; 0.1667 0.2500 0.2192; 0.0000 0.1667 0.4691; 0.1667 0.4167 0.4691; 0.0000 0.0000 0.7192; 0.1667 0.2500 0.7192; 0.0000 0.1667 0.9691; 0.1667 0.4167 0.9691; 0.0000 0.5000 0.2192; 0.1667 0.7500 0.2192; 0.0000 0.6667 0.4691; 0.1667 0.9167 0.4691; 0.0000 0.5000 0.7192; 0.1667 0.7500 0.7192; 0.0000 0.6667 0.9691; 0.1667 0.9167 0.9691; 0.3334 0.0000 0.2192; 0.5000 0.2500 0.2192; 0.3333 0.1667 0.4691; 0.5000 0.4167 0.4691; 0.3334 0.0000 0.7192; 0.5000 0.2500 0.7192; 0.3333 0.1667 0.9691; 0.5000 0.4167 0.9691; 0.3334 0.5000 0.2192; 0.5000 0.7500 0.2192; 0.3333 0.6667 0.4691; 0.5000 0.9167 0.4691; 0.3334 0.5000 0.7192; 0.5000 0.7500 0.7192; 0.3333 0.6667 0.9691; 0.5000 0.9167 0.9691; 0.6667 0.0000 0.2192; 0.8334 0.2500 0.2192; 0.6667 0.1667 0.4691; 0.8333 0.4167 0.4691; 0.6667 0.0000 0.7192; 0.8334 0.2500 0.7192; 0.6667 0.1667 0.9691; 0.8333 0.4167 0.9691; 0.6667 0.5000 0.2192; 0.8334 0.7500 0.2192; 0.6666 0.6667 0.4691; 0.8333 0.9167 0.4691; 0.6667 0.5000 0.7192; 0.8334 0.7500 0.7192; 0.6666 0.6667 0.9691; 0.8333 0.9167 0.9691"}}, "run_times": ["one route's r²SCAN+rVV10 relaxations and elastic bands in our DFT code, with starts and steps from PET-MAD (96 atoms): 634 s on 4 vCPUs (AMD EPYC).", "a search for paths with PET-MAD, and its r²SCAN+rVV10 saddles in our DFT code (96 atoms): 1,397 s on 8 vCPUs (AMD EPYC).", "a search for paths with PET-MAD, and its r²SCAN+rVV10 saddles in our DFT code (96 atoms): 3,111 s on 16 vCPUs (AMD EPYC).", "r²SCAN+rVV10 single points in our DFT code, with a search for lower electronic states and Bader charges (96 atoms): 391 s on 8 vCPUs (AMD EPYC).", "the phases, bands and saddle relaxed again in r²SCAN, in our DFT code, with steps from PET-MAD (96 atoms): 453 s on 4 vCPUs (AMD EPYC).", "r²SCAN single points in our DFT code, with a search for lower electronic states (96 atoms): 83 s on 8 vCPUs (AMD EPYC).", "the phases, bands and saddle relaxed again in PBEsol, in our DFT code, with steps from PET-MAD (96 atoms): 347 s on 4 vCPUs (AMD EPYC).", "PBEsol single points in our DFT code, with a search for lower electronic states (96 atoms): 120 s on 8 vCPUs (AMD EPYC).", "the phases, bands and saddle relaxed again in LDA, in our DFT code, with steps from PET-MAD (96 atoms): 446 s on 4 vCPUs (AMD EPYC).", "LDA single points in our DFT code, with a search for lower electronic states (96 atoms): 60 s on 8 vCPUs (AMD EPYC).", "HSE06 single points in our DFT code, with a search for lower electronic states (96 atoms): 43 s on one H200.", "single point with r²SCAN, then the RPA, in our DFT code, 5 runs (2 to 4 atoms): 15 to 20 s each on one H200.", "r²SCAN+rVV10 single points in our DFT code, with a search for lower electronic states and Berry phases (96 atoms): 124 s on 8 vCPUs (AMD EPYC).", "r²SCAN single points in our DFT code, with a search for lower electronic states and Berry phases (96 atoms): 118 s on 8 vCPUs (AMD EPYC).", "PBEsol single points in our DFT code, with a search for lower electronic states and Berry phases (96 atoms): 101 s on 8 vCPUs (AMD EPYC).", "LDA single points in our DFT code, with a search for lower electronic states and Berry phases (96 atoms): 88 s on 8 vCPUs (AMD EPYC)."]}